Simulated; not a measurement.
{"formula": "TlSrF3", "space_group": "R3c", "property": "spin–orbit splittings at the band edges", "method": {"name": "r²SCAN with spin–orbit coupling", "program": "dft", "known_error": "In our tests on 11 semiconductors with no atom heavier than tellurium, r²SCAN's split-off energies were typically 5% under the measured ones (in Carrier and Wei, arXiv:cond-mat/0403409), while its gaps are usually too narrow, and its spin splittings have had only one test against measurement (Sakano et al., arXiv:1205.3005)."}, "notes": ["The bands, and so the gap, were made self-consistent with spin–orbit coupling, with no atom moved.", "Coordinates of k are in the reciprocal axes of the conventional cell.", "The remaining notes are on the crystal's structure and ground state.", "Without spin–orbit coupling, the gap in r²SCAN of a halide of Tl or Pb is typically about 10% too narrow.", "With spin–orbit coupling a gap in r²SCAN is usually too narrow, so it needn't be nearer the real one than the gap without."], "structure": {"cell": {"a": 6.616, "c": 15.908}, "sites": [["Tl", "6a", 0, 0, 0], ["Sr", "6a", 0, 0, 0.2309], ["F", "18b", 0.1044, 0.3671, 0.2951]], "relaxed_in": "r²SCAN", "starting_structure": "a calculated one from the Alexandria database"}, "values": {"r²SCAN_gap_without_the_coupling_eV": 4.79, "r²SCAN_gap_with_the_coupling_eV": 4.59, "valence_top_at": "near k = (0.02, 0.49, 1)", "conduction_bottom_at": "near k = (0.02, 0.49, 1)", "valence_spin_splitting_meV": 1, "valence_spin_splitting_coefficient_α_eV_Å": "under 0.05", "conduction_spin_splitting_meV": 4, "conduction_spin_splitting_coefficient_α_eV_Å": 0.09}, "ground_state": {"method": "r²SCAN", "program": "dft", "energy_above_hull_meV_per_atom": 89, "magnetic_order": "none"}, "notes_on_the_results": {"notes": ["Without the coupling, neither edge is a threefold level that lies clear of the other bands, so no split-off energy is given.", "Spins at the valence edge: the band's two branches lie 1.4 meV apart. The edge lies 0.020 Å⁻¹ from the zone-boundary point k = (0, 0.5, 1), where time reversal makes them meet, and under 1 meV higher than the band there. Near that point they have no splitting that is linear in k, or one with a coefficient under 0.05 eV Å. The fit gives about 0.035, which is too small to be resolved here.", "Spins at the conduction edge: the band's two branches lie 3.7 meV apart. The edge lies 0.020 Å⁻¹ from the zone-boundary point k = (0, 0.5, 1), where time reversal makes them meet, and under 1 meV lower than the band there. Near that point they part by 2αk, with a linear coefficient α of 0.09 eV Å along [1 0 0], under 0.05 roughly along [1 2 0], and next to nothing at right angles to both. The spins mix Rashba's pattern with Dresselhaus's. Their component along any one axis makes up at most 81% of their squared length, with each direction of k weighted by its splitting squared. The points that are equivalent to it, or nearly, have other axes, and over them all the share is 65%. Rashba's pattern makes up 73% of the spins' squared length, with the same weights."]}, "run_times": {"this_property": ["r²SCAN+SOC single point with band energies (10 atoms, 4×4×4 k-mesh, with a search for the band edges over many further k-points): 10 s on 16 vCPUs (AMD EPYC)."]}}